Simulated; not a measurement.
{"material": "Zr₂Ag on Si(110)", "family": "metallic compounds on silicon and germanium", "design": {"semiconductor": "Si", "face": "(110)", "contact": "Zr2Ag"}, "name": "Zr₂Ag on Si(110)", "semiconductor": "Si", "semiconductor_face": "(110)", "contact": "Zr2Ag", "contact_structure": "relaxed from COD 1509570", "contact_space_group": "I4/mmm", "spin": "none, so any magnetic order is left out", "terminating_element": null, "segregated_element": null, "method": "Periodic cells of alternating semiconductor and contact, each with two interfaces and its own orientation of the contact, which takes the strain. The learned potential PET-MAD chose each cell's endings and arrangement. Our DFT code then relaxed all but the semiconductor's middle in r²SCAN (PAW, 480 eV). A barrier joins r²SCAN's Fermi level to the bulk's HSE06 band edges through the electrostatic potential in that middle, with spin–orbit coupling in the valence edge. It and the interface energy are means of the cell's two interfaces. The interface energy is against the bulk semiconductor and the strained contact, whose strain energy is the learned potential's, at the chemical potentials given, which are in the middle of any range that is left free, and against the pure element for any added atoms. That with no reservoir has each cell at the potentials that favour it least, of those that the two crystals allow. A relaxation has settled once its forces are under 0.12 eV/Å and the next step promises under 0.03 eV, or once they are under 0.35 eV/Å and two steps have gained under 0.03 eV.", "check_against_measurements": {"summary": "This method failed its comparison with measurements on such contacts. Against published barriers of 12 compound contacts on Si and Ge, half of them sputtered nitrides and most with one reading, it was 0.30 eV off (root mean square). The difference between two contacts was 0.36 eV off, which is worse than the 0.26 eV of predicting none, and had the right sign in only 7 of 18 pairs that differ by 0.2 eV or more. Three of the nitrides, including the worst miss, had an amorphous layer at the interface, which the calculation lacks, but it fails without them too. SiGe and interface energies are unchecked. So these values are this method's, and aren't known to be a real contact's.", "properties": {}}, "notes": ["every interface is clean and at 0 K; the search lets the outer 3 to 4 Å of each crystal mix, which for a reactive metal can take up most or all of the contact, as that may be only 11 Å thick", "the search is short and can miss the lowest arrangement, and the barriers have no image lowering or band bending", "the k-mesh is shifted to leave out the zone's centre, so states at a band's very edge aren't sampled; a negative barrier means that the Fermi level lies in the band, and its size is rough", "VASP supplied the band edges' small steps from the k-mesh to the true extrema, and the spin–orbit shift"], "caution": "Some of these results are doubtful; see the notes after them.", "electron_barrier_eV": 0.38, "hole_barrier_eV": 0.74, "hse06_band_gap_eV": 1.12, "interface_energy_J_per_m2": -0.95, "interface_energy_with_no_reservoir_J_per_m2": -0.82, "values_are": "means over the cells", "cells_without_a_result": 0, "barrier_standard_error_eV": 0.11, "barrier_standard_error_is": "from the difference between a cell's two interfaces", "chemical_potentials_against_the_elements_eV": {"Si": 0.0, "Zr": -0.08, "Ag": -0.16}, "cells": [{"contact_face": "(001)", "contact_strains_percent": [4.5, -5.8], "area_angstrom2": 83.7, "formula": "Ag16Si98Zr52", "electron_barrier_eV": 0.36, "hole_barrier_eV": 0.76, "interface_energy_J_per_m2": -1.0, "rough_electron_barriers_at_the_semiconductors_upper_and_lower_faces_from_the_field_in_its_middle_eV": [0.19, 0.53], "depth_of_the_deepest_atom_whose_bonding_differs_from_the_bulks_angstrom": 5.8, "k_mesh": [4, 2, 1], "largest_force_eV_per_angstrom": 0.064, "relaxation_settled": true, "thickest_mixed_layer_angstrom": 5.3, "contact_atoms": 68, "contact_atoms_over_3.6_angstrom_from_the_semiconductors": 31, "structure_from_the_learned_potential": {"lattice_angstrom": [[3.846, 5.44, 0.0], [-11.539, 5.44, 0.0], [-0.682, 2.911, 39.457]], "species": ["Zr", "Zr", "Zr", "Zr", "Zr", "Zr", "Zr", "Zr", "Si", "Si", "Si", "Si", "Zr", "Zr", "Zr", "Zr", "Zr", "Zr", "Si", "Si", "Si", "Si", "Si", "Si", "Zr", "Zr", "Zr", "Si", "Si", "Si", "Zr", "Si", "Si", "Si", "Si", "Si", "Si", "Si", "Si", "Si", "Si", "Si", "Si", "Si", "Si", "Si", "Si", "Si", "Si", "Si", "Si", "Si", "Si", "Si", "Si", "Si", "Si", "Si", "Si", "Si", "Si", "Si", "Si", "Si", "Si", "Si", "Si", "Si", "Si", "Si", "Si", "Si", "Si", "Si", "Si", "Si", "Si", "Si", "Si", "Si", "Si", "Si", "Si", "Si", "Si", "Si", "Si", "Si", "Si", "Si", "Si", "Si", "Si", "Si", "Si", "Si", "Si", "Si", "Si", "Si", "Si", "Si", "Si", "Si", "Si", "Zr", "Si", "Zr", "Zr", "Si", "Si", "Si", "Si", "Si", "Si", "Si", "Zr", "Si", "Zr", "Zr", "Zr", "Zr", "Zr", "Si", "Zr", "Si", "Zr", "Zr", "Zr", "Zr", "Zr", "Zr", "Zr", "Zr", "Ag", "Ag", "Ag", "Ag", "Ag", "Ag", "Ag", "Ag", "Zr", "Zr", "Zr", "Zr", "Zr", "Zr", "Zr", "Zr", "Zr", "Zr", "Zr", "Zr", "Zr", "Zr", "Zr", "Zr", "Ag", "Ag", "Ag", "Ag", "Ag", "Ag", "Ag", "Ag"], "cartesian_positions_angstrom": [[2.333, 6.246, -15.396], [-1.545, 5.654, -15.018], [-6.098, 4.382, -15.029], [-8.674, 6.714, -14.981], [-6.267, 9.16, -14.866], [-4.02, 7.162, -14.812], [0.238, 3.24, -14.484], [-3.498, 2.913, -14.529], [2.711, 4.05, -14.188], [-6.369, 6.589, -13.637], [-1.517, 1.99, -12.988], [-1.763, 4.444, -12.675], [-8.064, 4.739, -12.657], [-11.018, 5.86, -12.724], [-2.028, 7.303, -12.381], [0.901, 5.423, -12.253], [-4.602, 4.912, -12.196], [-7.937, 8.25, -12.157], [-4.969, 7.674, -11.993], [-3.312, 2.623, -11.542], [-6.731, 3.633, -10.586], [-9.245, 6.51, -10.817], [0.39, 2.892, -11.511], [3.028, 4.772, -10.447], [-1.611, 4.391, -9.952], [-6.621, 6.225, -9.956], [-5.822, 9.53, -9.905], [0.915, 5.827, -9.433], [-4.02, 5.638, -9.569], [-2.101, 7.041, -9.552], [0.047, 1.45, -9.123], [-2.301, 2.302, -8.034], [-8.863, 6.318, -8.539], [-5.792, 7.971, -7.799], [-7.706, 4.151, -7.808], [-7.623, 9.64, -7.769], [-3.82, 4.109, -7.772], [0.108, 4.185, -7.845], [-5.76, 2.811, -7.611], [2.013, 2.848, -7.516], [-5.76, 6.769, -5.781], [-1.896, 6.8, -5.763], [-9.612, 6.81, -5.7], [-1.952, 1.374, -5.829], [-7.72, 5.419, -5.785], [-3.797, 5.418, -5.794], [-11.541, 5.475, -5.792], [-0.0, 5.4, -5.796], [-7.693, 4.08, -3.846], [-3.846, 4.08, -3.846], [-7.693, 9.519, -3.846], [0.0, 4.08, -3.846], [-5.77, 8.159, -3.846], [-5.77, 2.72, -3.846], [-9.616, 8.159, -3.846], [-1.923, 2.72, -3.846], [-5.77, 6.8, -1.923], [-1.923, 6.8, -1.923], [-9.616, 6.8, -1.923], [-1.923, 1.36, -1.923], [-7.693, 5.44, -1.923], [-3.846, 5.44, -1.923], [-11.539, 5.44, -1.923], [0.0, 5.44, -1.923], [-7.693, 4.08, 0.0], [-3.846, 4.08, 0.0], [-7.693, 9.519, 0.0], [0.0, 4.08, 0.0], [-5.77, 8.159, 0.0], [-5.77, 2.72, 0.0], [-9.616, 8.159, 0.0], [-1.923, 2.72, 0.0], [-5.77, 6.8, 1.923], [-1.923, 6.8, 1.923], [-9.616, 6.8, 1.923], [-1.923, 1.36, 1.923], [-7.693, 5.44, 1.923], [-3.846, 5.44, 1.923], [-11.539, 5.44, 1.923], [0.0, 5.44, 1.923], [-7.693, 4.08, 3.846], [-3.846, 4.08, 3.846], [-7.693, 9.519, 3.846], [0.0, 4.08, 3.846], [-5.77, 8.159, 3.846], [-5.77, 2.72, 3.846], [-9.616, 8.159, 3.846], [-1.923, 2.72, 3.846], [-5.765, 6.778, 5.715], [-1.952, 6.849, 5.842], [-9.605, 6.868, 5.849], [-1.919, 1.222, 5.652], [-7.702, 5.449, 5.799], [-3.839, 5.468, 5.708], [-11.469, 5.414, 5.776], [-0.08, 5.432, 5.799], [-1.896, 2.823, 7.273], [-5.714, 8.033, 7.654], [-3.864, 4.031, 7.533], [1.861, 3.102, 7.642], [-7.56, 9.441, 7.739], [-5.805, 2.713, 7.871], [-7.472, 4.481, 7.938], [-0.151, 4.321, 7.872], [-6.089, 6.052, 9.271], [0.08, 1.238, 8.328], [-3.672, 5.525, 9.299], [-2.138, 3.27, 9.886], [-4.236, 8.021, 9.859], [-9.013, 5.633, 9.763], [2.108, 5.958, 10.109], [-9.632, 7.961, 9.961], [-4.984, 2.433, 10.164], [-7.283, 9.985, 10.196], [-1.83, 5.723, 11.213], [-6.86, 4.705, 11.192], [-7.46, 7.264, 11.408], [-0.032, 4.197, 11.389], [0.214, 1.583, 11.862], [-4.199, 4.732, 11.897], [-3.368, 1.314, 12.106], [2.472, 4.227, 12.241], [-9.23, 4.467, 12.316], [-5.047, 7.217, 12.41], [-2.523, 7.987, 12.585], [-1.886, 3.348, 12.861], [-6.557, 5.298, 14.037], [-9.105, 7.156, 14.253], [-2.109, 5.716, 14.358], [0.311, 3.917, 14.353], [-1.541, 1.114, 14.571], [-4.04, 3.08, 14.584], [-7.144, 9.892, 14.698], [-4.688, 7.916, 14.849], [-8.615, 5.022, 16.326], [-7.004, 7.401, 16.416], [0.592, 1.555, 16.504], [2.296, 4.015, 16.546], [-1.815, 3.526, 16.466], [0.009, 6.123, 16.443], [-4.459, 5.43, 16.386], [-6.249, 2.967, 16.361], [-4.662, 7.935, 18.355], [-6.568, 5.182, 18.422], [-6.972, 9.953, 18.427], [-8.943, 7.198, 18.595], [-1.672, 1.081, 18.386], [0.235, 3.8, 18.502], [-4.099, 3.122, 18.362], [-2.219, 5.904, 18.288], [-8.684, 4.804, 20.644], [-6.698, 7.576, 20.553], [0.371, 1.396, 20.664], [2.405, 4.178, 20.589], [-1.966, 3.503, 20.441], [-0.044, 6.199, 20.496], [-4.304, 5.528, 20.474], [-6.342, 2.794, 20.397], [-8.907, 7.257, 22.444], [-6.985, 9.792, 22.637], [0.179, 3.85, 22.465], [-1.848, 1.078, 22.658], [-2.182, 6.149, 22.526], [-4.217, 3.051, 22.276], [-4.547, 7.838, 22.576], [-6.381, 5.198, 22.431]]}, "structure_relaxed_in_r2scan": {"lattice_angstrom": [[3.846, 5.44, 0.0], [-11.539, 5.44, 0.0], [-0.678, 2.909, 39.463]], "species": ["Zr", "Zr", "Zr", "Zr", "Zr", "Zr", "Zr", "Zr", "Si", "Si", "Si", "Si", "Zr", "Zr", "Zr", "Zr", "Zr", "Zr", "Si", "Si", "Si", "Si", "Si", "Si", "Zr", "Zr", "Zr", "Si", "Si", "Si", "Zr", "Si", "Si", "Si", "Si", "Si", "Si", "Si", "Si", "Si", "Si", "Si", "Si", "Si", "Si", "Si", "Si", "Si", "Si", "Si", "Si", "Si", "Si", "Si", "Si", "Si", "Si", "Si", "Si", "Si", "Si", "Si", "Si", "Si", "Si", "Si", "Si", "Si", "Si", "Si", "Si", "Si", "Si", "Si", "Si", "Si", "Si", "Si", "Si", "Si", "Si", "Si", "Si", "Si", "Si", "Si", "Si", "Si", "Si", "Si", "Si", "Si", "Si", "Si", "Si", "Si", "Si", "Si", "Si", "Si", "Si", "Si", "Si", "Si", "Si", "Zr", "Si", "Zr", "Zr", "Si", "Si", "Si", "Si", "Si", "Si", "Si", "Zr", "Si", "Zr", "Zr", "Zr", "Zr", "Zr", "Si", "Zr", "Si", "Zr", "Zr", "Zr", "Zr", "Zr", "Zr", "Zr", "Zr", "Ag", "Ag", "Ag", "Ag", "Ag", "Ag", "Ag", "Ag", "Zr", "Zr", "Zr", "Zr", "Zr", "Zr", "Zr", "Zr", "Zr", "Zr", "Zr", "Zr", "Zr", "Zr", "Zr", "Zr", "Ag", "Ag", "Ag", "Ag", "Ag", "Ag", "Ag", "Ag"], "cartesian_positions_angstrom": [[2.392, 6.308, -15.421], [-1.547, 5.702, -14.997], [-6.162, 4.336, -14.98], [-8.745, 6.747, -14.978], [-6.237, 9.192, -14.908], [-4.054, 7.158, -14.81], [0.259, 3.262, -14.414], [-3.507, 2.914, -14.499], [2.744, 4.084, -14.228], [-6.416, 6.615, -13.642], [-1.521, 1.98, -12.988], [-1.801, 4.458, -12.647], [-8.107, 4.787, -12.645], [-11.04, 5.845, -12.673], [-2.006, 7.351, -12.434], [0.864, 5.423, -12.202], [-4.681, 4.937, -12.155], [-8.015, 8.262, -12.154], [-4.995, 7.682, -11.956], [-3.286, 2.66, -11.504], [-6.8, 3.626, -10.581], [-9.264, 6.549, -10.759], [0.497, 2.846, -11.392], [3.012, 4.768, -10.409], [-1.636, 4.366, -9.912], [-6.644, 6.236, -9.942], [-5.873, 9.541, -9.904], [0.95, 5.777, -9.402], [-4.071, 5.596, -9.528], [-2.185, 7.016, -9.591], [0.062, 1.404, -8.952], [-2.361, 2.268, -8.069], [-8.864, 6.256, -8.488], [-5.776, 7.926, -7.824], [-7.718, 4.112, -7.802], [-7.582, 9.608, -7.758], [-3.836, 4.102, -7.748], [0.143, 4.176, -7.824], [-5.771, 2.781, -7.645], [2.042, 2.837, -7.488], [-5.764, 6.764, -5.781], [-1.892, 6.795, -5.768], [-9.601, 6.808, -5.682], [-1.947, 1.384, -5.859], [-7.715, 5.404, -5.787], [-3.796, 5.412, -5.784], [-11.538, 5.474, -5.791], [0.009, 5.392, -5.803], [-7.693, 4.08, -3.846], [-3.846, 4.08, -3.846], [-7.693, 9.519, -3.846], [0.0, 4.08, -3.846], [-5.77, 8.159, -3.846], [-5.77, 2.72, -3.846], [-9.616, 8.159, -3.846], [-1.923, 2.72, -3.846], [-5.77, 6.8, -1.923], [-1.923, 6.8, -1.923], [-9.616, 6.8, -1.923], [-1.923, 1.36, -1.923], [-7.693, 5.44, -1.923], [-3.846, 5.44, -1.923], [-11.539, 5.44, -1.923], [0.0, 5.44, -1.923], [-7.693, 4.08, 0.0], [-3.846, 4.08, 0.0], [-7.693, 9.519, 0.0], [0.0, 4.08, 0.0], [-5.77, 8.159, 0.0], [-5.77, 2.72, 0.0], [-9.616, 8.159, 0.0], [-1.923, 2.72, 0.0], [-5.77, 6.8, 1.923], [-1.923, 6.8, 1.923], [-9.616, 6.8, 1.923], [-1.923, 1.36, 1.923], [-7.693, 5.44, 1.923], [-3.846, 5.44, 1.923], [-11.539, 5.44, 1.923], [0.0, 5.44, 1.923], [-7.693, 4.08, 3.846], [-3.846, 4.08, 3.846], [-7.693, 9.519, 3.846], [0.0, 4.08, 3.846], [-5.77, 8.159, 3.846], [-5.77, 2.72, 3.846], [-9.616, 8.159, 3.846], [-1.923, 2.72, 3.846], [-5.769, 6.758, 5.701], [-1.939, 6.857, 5.845], [-9.56, 6.866, 5.833], [-1.926, 1.233, 5.666], [-7.693, 5.416, 5.811], [-3.823, 5.467, 5.709], [-11.446, 5.426, 5.77], [-0.073, 5.421, 5.801], [-1.909, 2.87, 7.258], [-5.744, 8.011, 7.629], [-3.913, 4.035, 7.542], [1.869, 3.107, 7.565], [-7.555, 9.442, 7.74], [-5.827, 2.695, 7.896], [-7.504, 4.499, 7.988], [-0.151, 4.336, 7.884], [-6.155, 6.098, 9.223], [0.045, 1.298, 8.256], [-3.722, 5.535, 9.31], [-2.164, 3.316, 9.876], [-4.267, 8.043, 9.848], [-9.071, 5.675, 9.753], [2.114, 6.012, 10.084], [-9.665, 8.024, 9.925], [-5.007, 2.538, 10.216], [-7.307, 10.002, 10.12], [-1.866, 5.786, 11.202], [-6.842, 4.71, 11.224], [-7.532, 7.258, 11.398], [-0.07, 4.198, 11.388], [0.224, 1.576, 11.797], [-4.168, 4.684, 11.917], [-3.377, 1.317, 12.09], [2.441, 4.208, 12.145], [-9.253, 4.449, 12.24], [-5.099, 7.208, 12.407], [-2.568, 7.996, 12.61], [-1.887, 3.32, 12.872], [-6.537, 5.319, 14.014], [-9.139, 7.124, 14.209], [-2.108, 5.725, 14.344], [0.348, 3.953, 14.304], [-1.482, 1.11, 14.565], [-4.05, 3.06, 14.575], [-7.18, 9.836, 14.594], [-4.689, 7.977, 14.861], [-8.619, 5.052, 16.36], [-7.02, 7.431, 16.396], [0.617, 1.561, 16.496], [2.293, 4.033, 16.546], [-1.797, 3.526, 16.42], [0.012, 6.096, 16.443], [-4.463, 5.45, 16.35], [-6.232, 3.004, 16.348], [-4.637, 7.935, 18.362], [-6.535, 5.218, 18.453], [-6.969, 9.946, 18.415], [-8.926, 7.212, 18.618], [-1.682, 1.075, 18.367], [0.21, 3.787, 18.5], [-4.091, 3.154, 18.346], [-2.224, 5.916, 18.28], [-8.697, 4.812, 20.634], [-6.668, 7.588, 20.563], [0.361, 1.371, 20.643], [2.4, 4.193, 20.583], [-1.982, 3.492, 20.461], [-0.069, 6.212, 20.465], [-4.266, 5.547, 20.505], [-6.317, 2.815, 20.402], [-8.902, 7.3, 22.404], [-7.007, 9.744, 22.684], [0.2, 3.783, 22.424], [-1.872, 1.102, 22.623], [-2.128, 6.202, 22.56], [-4.21, 3.074, 22.324], [-4.549, 7.843, 22.638], [-6.398, 5.194, 22.428]]}}, {"contact_face": "(101)", "contact_strains_percent": [6.1, -2.9], "area_angstrom2": 41.8, "formula": "Ag8Si52Zr24", "electron_barrier_eV": 0.39, "hole_barrier_eV": 0.73, "interface_energy_J_per_m2": -0.9, "rough_electron_barriers_at_the_semiconductors_upper_and_lower_faces_from_the_field_in_its_middle_eV": [0.54, 0.24], "k_mesh": [4, 4, 1], "largest_force_eV_per_angstrom": 0.073, "relaxation_settled": true, "thickest_mixed_layer_angstrom": 3.8, "contact_atoms": 32, "contact_atoms_over_3.6_angstrom_from_the_semiconductors": 12, "structure_from_the_learned_potential": {"lattice_angstrom": [[3.846, 5.44, 0.0], [-3.846, 5.44, 0.0], [1.331, 1.281, 39.825]], "species": ["Zr", "Zr", "Ag", "Ag", "Si", "Zr", "Zr", "Si", "Si", "Zr", "Zr", "Zr", "Si", "Zr", "Si", "Si", "Si", "Si", "Si", "Si", "Si", "Si", "Si", "Si", "Si", "Si", "Si", "Si", "Si", "Si", "Si", "Si", "Si", "Si", "Si", "Si", "Si", "Si", "Si", "Si", "Si", "Si", "Si", "Si", "Si", "Si", "Si", "Si", "Si", "Si", "Si", "Si", "Si", "Si", "Si", "Si", "Si", "Si", "Zr", "Zr", "Zr", "Si", "Si", "Zr", "Si", "Zr", "Zr", "Si", "Ag", "Ag", "Zr", "Zr", "Zr", "Zr", "Ag", "Ag", "Zr", "Zr", "Zr", "Zr", "Ag", "Ag", "Zr", "Zr"], "cartesian_positions_angstrom": [[0.49, 2.537, -16.295], [2.53, 5.112, -15.746], [-0.338, 5.676, -15.442], [1.501, 7.902, -15.366], [-0.279, 1.625, -13.901], [-1.154, 8.006, -13.93], [-2.575, 4.884, -13.757], [0.464, 4.076, -13.754], [1.398, 7.803, -12.53], [2.474, 5.241, -12.076], [-0.504, 5.873, -11.86], [0.324, 2.494, -11.433], [-0.685, 8.368, -11.132], [-2.29, 4.186, -10.123], [1.543, 6.939, -10.027], [0.582, 4.708, -9.82], [-0.263, 0.474, -9.432], [-1.893, 6.827, -9.511], [1.863, 8.112, -7.809], [-0.043, 9.634, -7.707], [0.032, 3.975, -7.682], [-1.846, 8.13, -7.593], [-1.887, 6.775, -5.718], [1.901, 6.809, -5.814], [-3.834, 5.476, -5.756], [0.002, 5.406, -5.792], [0.0, 9.519, -3.846], [0.0, 4.08, -3.846], [1.923, 2.72, -3.846], [-1.923, 2.72, -3.846], [-1.923, 6.8, -1.923], [1.923, 6.8, -1.923], [-3.846, 5.44, -1.923], [0.0, 5.44, -1.923], [0.0, 9.519, 0.0], [0.0, 4.08, 0.0], [-1.923, 8.159, 0.0], [-1.923, 2.72, 0.0], [-1.923, 6.8, 1.923], [1.923, 6.8, 1.923], [-3.846, 5.44, 1.923], [0.0, 5.44, 1.923], [0.0, 9.519, 3.846], [0.0, 4.08, 3.846], [-1.923, 8.159, 3.846], [-1.923, 2.72, 3.846], [-1.927, 6.8, 5.805], [1.914, 6.79, 5.755], [-3.846, 5.44, 5.818], [-0.007, 5.467, 5.697], [0.07, 3.981, 7.487], [1.985, 2.621, 7.814], [1.921, 8.174, 7.655], [-0.031, 9.566, 7.822], [-0.118, 5.352, 9.333], [1.719, 6.824, 9.635], [0.455, 3.17, 10.183], [2.988, 4.816, 10.067], [-2.133, 3.981, 10.515], [-1.064, 7.505, 10.536], [-0.286, 1.294, 11.914], [1.019, 7.465, 12.251], [-1.682, 5.786, 12.396], [0.843, 4.697, 12.442], [-0.364, 9.419, 12.545], [-1.938, 3.9, 14.13], [-0.773, 7.284, 14.339], [1.798, 6.524, 14.257], [0.38, 2.105, 14.826], [3.089, 4.658, 15.27], [0.291, 4.911, 16.197], [-1.79, 2.165, 16.693], [-0.849, 7.913, 17.393], [-2.578, 5.238, 17.244], [0.317, 2.926, 18.477], [2.367, 5.258, 18.405], [-0.382, 5.668, 19.497], [-2.449, 3.034, 19.517], [-1.429, 8.59, 20.475], [-3.34, 5.976, 20.425], [-0.268, 3.168, 21.653], [1.78, 6.154, 21.685], [-1.077, 6.279, 22.546], [-3.049, 3.696, 22.502]]}, "structure_relaxed_in_r2scan": {"lattice_angstrom": [[3.846, 5.44, 0.0], [-3.846, 5.44, 0.0], [1.408, 1.195, 39.827]], "species": ["Zr", "Zr", "Ag", "Ag", "Si", "Zr", "Zr", "Si", "Si", "Zr", "Zr", "Zr", "Si", "Zr", "Si", "Si", "Si", "Si", "Si", "Si", "Si", "Si", "Si", "Si", "Si", "Si", "Si", "Si", "Si", "Si", "Si", "Si", "Si", "Si", "Si", "Si", "Si", "Si", "Si", "Si", "Si", "Si", "Si", "Si", "Si", "Si", "Si", "Si", "Si", "Si", "Si", "Si", "Si", "Si", "Si", "Si", "Si", "Si", "Zr", "Zr", "Zr", "Si", "Si", "Zr", "Si", "Zr", "Zr", "Si", "Ag", "Ag", "Zr", "Zr", "Zr", "Zr", "Ag", "Ag", "Zr", "Zr", "Zr", "Zr", "Ag", "Ag", "Zr", "Zr"], "cartesian_positions_angstrom": [[0.475, 2.569, -16.3], [2.457, 5.162, -15.765], [-0.404, 5.728, -15.483], [1.467, 7.998, -15.39], [-0.294, 1.659, -13.936], [-1.19, 8.074, -13.954], [-2.586, 4.928, -13.678], [0.473, 4.171, -13.773], [1.436, 7.864, -12.622], [2.496, 5.368, -12.054], [-0.465, 5.961, -11.84], [0.429, 2.508, -11.478], [-0.633, 8.481, -11.23], [-2.236, 4.195, -10.154], [1.633, 6.917, -9.845], [0.599, 4.719, -9.833], [-0.195, 0.439, -9.386], [-1.871, 6.852, -9.562], [1.845, 8.104, -7.738], [-0.044, 9.588, -7.692], [0.02, 3.953, -7.69], [-1.859, 8.092, -7.614], [-1.89, 6.764, -5.716], [1.908, 6.785, -5.771], [-3.835, 5.456, -5.757], [0.0, 5.392, -5.792], [0.0, 9.519, -3.846], [0.0, 4.08, -3.846], [1.923, 2.72, -3.846], [-1.923, 2.72, -3.846], [-1.923, 6.8, -1.923], [1.923, 6.8, -1.923], [-3.846, 5.44, -1.923], [0.0, 5.44, -1.923], [0.0, 9.519, 0.0], [0.0, 4.08, 0.0], [-1.923, 8.159, 0.0], [-1.923, 2.72, 0.0], [-1.923, 6.8, 1.923], [1.923, 6.8, 1.923], [-3.846, 5.44, 1.923], [0.0, 5.44, 1.923], [0.0, 9.519, 3.846], [0.0, 4.08, 3.846], [-1.923, 8.159, 3.846], [-1.923, 2.72, 3.846], [-1.925, 6.808, 5.805], [1.919, 6.816, 5.76], [-3.843, 5.451, 5.806], [0.003, 5.483, 5.676], [0.079, 3.994, 7.454], [1.981, 2.607, 7.832], [1.912, 8.198, 7.682], [-0.068, 9.585, 7.8], [-0.095, 5.33, 9.317], [1.722, 6.825, 9.676], [0.463, 3.081, 10.154], [2.991, 4.782, 10.078], [-2.09, 3.947, 10.509], [-1.077, 7.437, 10.578], [-0.307, 1.252, 11.951], [1.03, 7.444, 12.254], [-1.727, 5.715, 12.424], [0.817, 4.68, 12.393], [-0.357, 9.417, 12.577], [-1.91, 3.84, 14.172], [-0.805, 7.258, 14.328], [1.773, 6.473, 14.284], [0.376, 2.028, 14.862], [3.098, 4.614, 15.27], [0.28, 4.848, 16.168], [-1.796, 2.09, 16.722], [-0.851, 7.888, 17.399], [-2.589, 5.221, 17.237], [0.312, 2.957, 18.479], [2.374, 5.189, 18.416], [-0.391, 5.651, 19.432], [-2.456, 3.036, 19.512], [-1.414, 8.58, 20.47], [-3.308, 5.968, 20.421], [-0.254, 3.165, 21.663], [1.772, 6.139, 21.647], [-1.085, 6.264, 22.523], [-3.012, 3.672, 22.469]]}}], "notes_on_the_results": {"notes": ["in all of its cells the two crystals have mixed, so the interface isn't abrupt: the barrier there is that of the mixed layer found, and not of the contact's own crystal and face, and the interface energy includes the heat of that reaction, as far as this thin cell and short search let it go", "the search could add or remove atoms at the chemical potentials given, as if from a reservoir, and the interface energy includes what that gained; had the two crystals been their only source, with pure elements left over, the same cells would give −0.82 J/m², or less if those elements reacted in turn"]}, "run_times": ["structure search with the learned potential PET-MAD, 3 runs (84 to 166 atoms): 434 to 624 s each on 16 vCPUs (AMD EPYC).", "r²SCAN relaxation in our DFT code, 2 runs (84 to 166 atoms): 94 to 230 s each on 16 vCPUs (AMD EPYC).", "r²SCAN single point in our DFT code (166 atoms): 727 s on 16 vCPUs (AMD EPYC).", "r²SCAN single point in our DFT code (84 atoms): 59 s on 16 vCPUs (AMD EPYC)."]}